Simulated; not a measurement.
{"property": "core-level binding energies and their shifts (XPS)", "surface": "bare Si₀.₅Ge₀.₅(100), with buckled dimers (p(2×2))", "species": "C4F6 (hexafluorobutadiene), adsorbed whole. 1 of its C is bonded to 1 Ge of the surface; 1 of its C is bonded to 1 Si of the surface.", "structure_from": "r²SCAN+rVV10 in our DFT code relaxed it, after a search with a learned potential. It's the lowest structure found in which the adsorbate stays whole, and its reactions, which may lead lower, weren't searched for. In that functional it lies at -2.62 eV from the clean slab and the free adsorbate.", "series": ["Core levels after adsorption of the fluorocarbons on bare Si₀.₅Ge₀.₅(100), with buckled dimers (p(2×2)), changing the carbon frame", "Core levels after adsorption of C4F6 on the bare (100) faces of group IV, changing the crystal", "Core levels after adsorption of C4F6 on Si₀.₅Ge₀.₅(100), changing how the surface is ended"], "slab": "The slab was cut from the bulk crystal, with 7 atomic layers and an H-capped back. The lowest 2 layers and their H are held. Here its cell has 28 Si, 28 Ge, 16 H, 6 F and 4 C in all, on 1.22 nm², which makes 0.82 of the added species per nm². The alloy is one random arrangement, with each layer half Ge and every dimer Si–Ge, whereas Ge gathers at a real face.", "definition": "A binding energy is the energy that takes one electron out of that atom's core shell, with the other electrons relaxed and the nuclei held, as in the main line of an X-ray photoelectron spectrum (XPS). It counts from the clean face's vacuum level, with the substrate's own lines held where they are on the clean face, as spectra are aligned in practice. A measured spectrum counts from the sample's Fermi level, and so lies several eV lower, so it's the distances between the lines here, the substrate's included, that compare with one. A shift is this line less the other, so that a positive one is a higher binding energy. Its initial-state part is the change in the depth of the shell's Kohn–Sham level without a hole, and its final-state part is the rest, which is negative where the hole is better screened. Satellites, multiplets and vibrations are left out.", "method": "Plane-wave PAW DFT in VASP 6.6.1, in r²SCAN, HSE06 and PBEsol, all on that one structure, with a cutoff of 450 eV, real-space projectors, Gaussian smearing of 0.05 eV, a shifted 2×2 mesh, and the Coulomb kernel cut off across the vacuum. The PAW files are Si_GW, Ge_d, H, F and C. Each energy is the difference of two self-consistent total energies, with and without the hole (ΔSCF). The hole is spherical and has no spin, and the rest of the core is frozen. The runs have no spin. The electron leaves the slab. Our own classical correction turns the thin slab, with a hole in every cell, into a thick solid with one hole. It treats the hole as a charge in a layered dielectric (after Komsa and Pasquarello, Phys. Rev. Lett. 110, 095505, 2013), whose permittivity is the slab's own answer to a field in r²SCAN. With a hole the bands' fillings are held, with few or no empty bands, so VASP's warnings of too few bands and of their order are expected. The energy is minimised until a step gains under 3 meV, or for at most 16 steps (twice, if those still gain over 30), in PBEsol from the ground state's orbitals, and then in each other functional from the last one's. That aims at the state which grows out of the ground state, though where the hole pulls an empty level down, electrons can drift into it. Ge's 3d shell is in the valence, so a hole in its 3p shell stands in for one in 3d. HSE06 took one point of that mesh, plus r²SCAN's change from there to the whole mesh. Charges are Bader's, from critic2, and count the hole's own. They're only a rough guide to a shift, since a hole makes its atom's basin swell, and the border between two atoms of one element moves easily. So a species' gain of Bader electrons overstates what the hole draws from the slab, most of all where its atom is bonded to the surface. A bond here is a distance within about 0.4 Å of the sum of two covalent radii.", "scale": "The calculation gives only differences, so each functional is made to match one measured line of each element, which no shift depends on: C 1s at 290.84 eV in CH4 gas (as given by Wang and Chong, 2025); F 1s at 694.31 eV in HF gas (as given by Beach, 1985); Si 2p3/2 at 107.1 eV in SiH4 gas (our estimate from the 107.3 eV that Ozaki et al., 2016 give for Si 2p, which we take for the doublet's centre); Ge 3d5/2 at 36.85 eV in GeH4 gas (our estimate from the unresolved doublet's 36.9 eV in Perry and Jolly, 1973, on a later calibration).", "known_errors": "Our lab check was on bare and ended faces of Si, Ge, diamond and SiC, small organic molecules on Si and Ge, and bare III–V faces. r²SCAN missed 31 measured shifts between two lines of one element in one sample by 0.12 eV on average, or 25% of their mean size (HSE06 by 0.12 eV and PBEsol by 0.14 eV), and by 0.6 at most, and had the right sign in 24 of the 25 of 0.2 eV or more. It missed 6 distances between lines of unlike elements by 0.17 eV on average, or 0.06% (HSE06 by 0.16 eV and PBEsol by 0.24 eV), and by 0.3 at most. In a change of those from one species or surface to another it missed by 0.23 eV, or 25% of the changes' mean size. That met our own marks. It had no case like this one, with such a species on this sort of substrate, so these values' errors may be larger. On the molecules by which we chose the PAW files, r²SCAN's shifts differed on average from those of all-electron PySCF, whose whole core relaxes, by 0.05 eV for C (1%; 10 molecules; 0.03 eV in the final-state part alone), 0.03 eV for F (3%; 8 molecules; 0.01 eV in the final-state part alone), 0.18 eV for Si (7%; 6 molecules; 0.11 eV in the final-state part alone) and 0.04 eV for Ge (1%; 5 molecules; 0.10 eV in the final-state part alone). In tests on a few insulators and semiconductors, a line moved by 0.03 eV on average and 0.16 at most with the holes twice as far apart, at the same coverage (21 holes, in PBEsol); by 0.03 eV on average and 0.10 at most with a thicker slab (9 holes, in PBEsol); by 0.01 eV on average and 0.08 at most with a finer k-mesh (15 holes, in PBEsol); by 0.03 eV on average and 0.13 at most with a cutoff of 600 eV and exact projectors (9 holes, in r²SCAN). Between our thin slabs of one compound, the distance of the substrate's own lines from each other varies by up to about 0.4 eV (0.7 in SrTiO₃). No shift of a surface species from a free molecule was checked against measurements, and such a one also has the error of the face's vacuum level. The lines are for this coverage, and include the field of the species in the other cells. In three PBEsol tests outside metals, a quarter of the coverage moved a line by 0.14 to 0.37 eV, or 14 to 27% of the species' change to the vacuum level. A line also depends on its structure: bonds 0.02 Å shorter moved one molecule's Hf 4f by 0.22 eV.", "substrate": {"about": "Its own lines are of a hole on one atom near the clean slab's middle, which is only 4 Å under its outermost atoms, moved by their initial-state shifts to the mean of that element's atoms there.", "binding_energy_eV": {"Si 2p3/2": {"r²SCAN": 104.21, "HSE06": 104.23, "PBEsol": 104.29}, "Ge 3d5/2": {"r²SCAN": 33.92, "HSE06": 33.94, "PBEsol": 33.93}}, "standard_deviation_of_those_atoms'_levels_in_r²SCAN_eV": {"Si": 0.13, "Ge": 0.08}, "electronic_permittivity_in_the_slab's_middle_in_r²SCAN": 13.9, "change_of_the_vacuum_level_from_the_clean_face's_in_r²SCAN_eV": 0.55}, "lines": [{"line": "C 1s", "atom": "C1", "which_is": "C in C4F6, bonded to 2 F and C, and to Si of the surface", "atoms_like_it_with_itself": 1, "bond_lengths_ang": {"F": [1.37, 1.38], "C": [1.51], "surface Si": [1.95]}, "height_over_the_clean_face's_outermost_heavy_atom_ang": 1.4, "binding_energy_eV": {"r²SCAN": 293.51, "HSE06": 293.66, "PBEsol": 293.41}, "shifts": [{"from": "free C4F6's C bonded to 2 F and C", "eV": {"r²SCAN": -2.58, "HSE06": -2.61, "PBEsol": -2.55}, "initial-state_part_in_r²SCAN_eV": -0.63, "final-state_part_in_r²SCAN_eV": -1.95}], "in_r²SCAN": {"bader_charge_without_and_with_the_hole_e": [0.65, 0.01], "species'_gain_of_bader_electrons_with_the_hole": 0.34, "correction_for_the_hole's_images_already_included_eV": 2.61}}, {"line": "F 1s", "atom": "F2", "which_is": "F in C4F6, bonded to C", "atoms_like_it_with_itself": 6, "bond_lengths_ang": {"C": [1.38]}, "height_over_the_clean_face's_outermost_heavy_atom_ang": 1.9, "binding_energy_eV": {"r²SCAN": 691.28, "HSE06": 691.25, "PBEsol": 691.24}, "shifts": [{"from": "free C4F6's F bonded to C (the mean of 6 such atoms, at 694.42 eV in r²SCAN, which lie from 693.71 to 694.79)", "eV": {"r²SCAN": -3.14, "HSE06": -3.23, "PBEsol": -3.16}, "initial-state_part_in_r²SCAN_eV": -1.05, "final-state_part_in_r²SCAN_eV": -2.09}], "in_r²SCAN": {"bader_charge_without_and_with_the_hole_e": [-0.66, 0.04], "species'_gain_of_bader_electrons_with_the_hole": 0.32, "range_of_the_like_atoms'_initial-state_shifts_from_this_one_eV": [-0.18, 0.43], "correction_for_the_hole's_images_already_included_eV": 2.73}}, {"line": "C 1s", "atom": "C3", "which_is": "C in C4F6, bonded to 2 F and C, and to Ge of the surface", "atoms_like_it_with_itself": 1, "bond_lengths_ang": {"F": [1.36, 1.38], "C": [1.5], "surface Ge": [2.02]}, "height_over_the_clean_face's_outermost_heavy_atom_ang": 1.5, "binding_energy_eV": {"r²SCAN": 293.55, "HSE06": 293.69, "PBEsol": 293.47}, "shifts": [{"from": "free C4F6's C bonded to 2 F and C", "eV": {"r²SCAN": -2.54, "HSE06": -2.58, "PBEsol": -2.5}, "initial-state_part_in_r²SCAN_eV": -0.4, "final-state_part_in_r²SCAN_eV": -2.14}], "in_r²SCAN": {"bader_charge_without_and_with_the_hole_e": [0.94, 0.16], "species'_gain_of_bader_electrons_with_the_hole": 0.49, "correction_for_the_hole's_images_already_included_eV": 2.61}}, {"line": "C 1s", "atom": "C4", "which_is": "C in C4F6, bonded to F and 2 C", "atoms_like_it_with_itself": 2, "bond_lengths_ang": {"F": [1.33], "C": [1.34, 1.5]}, "height_over_the_clean_face's_outermost_heavy_atom_ang": 2.2, "doubt": "Its energy was slow to settle, probably as electrons drifted into a level that the hole pulls down. So every functional's value may include some or all of that transfer, and a measured line may be split, or lie higher. ", "binding_energy_eV": {"r²SCAN": 291.88, "HSE06": 291.97, "PBEsol": 291.85}, "shifts": [{"from": "free C4F6's C bonded to 2 C and F", "eV": {"r²SCAN": -2.29, "HSE06": -2.35, "PBEsol": -2.25}, "initial-state_part_in_r²SCAN_eV": -0.13, "final-state_part_in_r²SCAN_eV": -2.16}], "in_r²SCAN": {"bader_charge_without_and_with_the_hole_e": [0.58, -0.45], "species'_gain_of_bader_electrons_with_the_hole": 0.35, "correction_for_the_hole's_images_already_included_eV": 2.75}}, {"line": "Si 2p3/2", "atom": "Si5", "which_is": "surface Si bonded to Si and 2 Ge, and to C of the species", "atoms_like_it_with_itself": 1, "bond_lengths_ang": {"Si": [2.35], "Ge": [2.39, 2.4], "species C": [1.95]}, "height_over_the_clean_face's_outermost_heavy_atom_ang": -0.5, "binding_energy_eV": {"r²SCAN": 104.33, "HSE06": 104.39, "PBEsol": 104.39}, "shifts": [{"from": "the substrate's own line", "eV": {"r²SCAN": 0.12, "HSE06": 0.16, "PBEsol": 0.09}, "initial-state_part_in_r²SCAN_eV": -0.09, "final-state_part_in_r²SCAN_eV": 0.21}], "in_r²SCAN": {"bader_charge_without_and_with_the_hole_e": [0.73, -0.31], "correction_for_the_hole's_images_already_included_eV": 2.32}}, {"line": "Ge 3d5/2", "atom": "Ge6", "which_is": "surface Ge bonded to 2 Si and Ge, and to C of the species", "atoms_like_it_with_itself": 1, "bond_lengths_ang": {"Si": [2.4, 2.4], "Ge": [2.44], "species C": [2.02]}, "height_over_the_clean_face's_outermost_heavy_atom_ang": -0.5, "binding_energy_eV": {"r²SCAN": 34.25, "HSE06": 34.32, "PBEsol": 34.22}, "shifts": [{"from": "the substrate's own line", "eV": {"r²SCAN": 0.33, "HSE06": 0.38, "PBEsol": 0.29}, "initial-state_part_in_r²SCAN_eV": 0.18, "final-state_part_in_r²SCAN_eV": 0.15}], "in_r²SCAN": {"bader_charge_without_and_with_the_hole_e": [0.11, -0.36], "correction_for_the_hole's_images_already_included_eV": 2.32}}], "agreement_of_the_functionals": {"shifts_whose_sign_they_agree_on": 5, "shifts_whose_sign_they_disagree_on": 0, "other_shifts_within_0.1_eV_of_zero_in_one_or_more": 1, "their_mean_span": "0.08 eV, or 4% of the shifts' mean size"}, "clean_face's_top_atoms'_binding_energies_in_r²SCAN_eV": ["Ge bonded to Si and 2 Ge, 0.0 Å deep: 33.40", "Si bonded to 3 Ge, 0.9 Å deep: 104.36", "Ge bonded to 2 Si and Ge, 0.0 Å deep: 33.38", "Ge bonded to 3 Si, 0.1 Å deep: 33.32", "Si bonded to Si and 2 Ge, 0.9 Å deep: 104.31", "Si bonded to 2 Si and Ge, 0.9 Å deep: 104.28", "Ge bonded to Si and 3 Ge, 1.5 Å deep: 33.81", "Si bonded to Si and 3 Ge, 1.6 Å deep: 104.17"], "structure": {"about": "In Å, with z along the outward normal. The atoms with lines are numbered, and the rest of the species and the slab's nearest atoms follow.", "cell_ang": [[11.067, 0.0, 0.0], [0.0, 11.067, 0.0], [0.0, 0.0, 23.0]], "atoms": ["C1 0.00 0.00 0.00", "F2 -3.14 1.13 0.56", "C3 -2.34 2.14 0.08", "C4 -1.04 2.19 0.83", "Si5 -0.31 0.20 -1.92", "Ge6 -2.07 1.84 -1.90", "F 1.25 -0.54 0.18", "F -0.89 -0.90 0.55", "C -0.05 1.28 0.79", "F 1.01 1.49 1.58", "F -0.90 3.25 1.63", "F -3.01 3.31 0.30", "Si -1.32 -1.61 -3.02", "Ge 1.56 1.28 -2.94", "Si -3.95 1.01 -3.13", "Ge -1.18 3.84 -2.98", "Ge -2.96 -2.53 -1.39", "Si -2.55 -0.29 -4.56", "Ge 0.23 2.52 -4.56"]}, "run_times": ["the ground state of a slab in VASP, in PBEsol and then r²SCAN, with its answer to a field (82 atoms): 1,324 s on 16 vCPUs (AMD EPYC).", "the ground state of a slab in VASP, in PBEsol and then r²SCAN and then HSE06 (82 atoms): 1,164 s on 16 vCPUs (Intel Xeon).", "a core hole of a slab in VASP, in PBEsol and then r²SCAN, 6 runs (82 atoms): 331 to 1,098 s each on 16 vCPUs (AMD EPYC, Intel Xeon).", "a core hole of a slab in VASP, in PBEsol and then r²SCAN and then HSE06, 6 runs (82 atoms): 882 to 1,407 s each on 16 vCPUs (AMD EPYC)."]}